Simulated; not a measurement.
{"film": "amorphous Ga–Zn oxide (Ga:Zn = 1:1)", "defect": "none", "method": "Plane-wave PAW DFT in VASP 6.6.1, with the potentials In_d, Ga_d_GW, Zn, O and H, at 450 eV, in a periodic amorphous cell of about 72 metal atoms, made self-consistent at the one k-point (¼, ¼, ¼). Each run begins with a rough one in PBEsol, which in a charged cell gives a BRMIX warning, as it starts from neutral atoms. Every run is a single point at a structure that r²SCAN relaxed in our DFT code, in a cell that a learned potential had quenched. The O K edge is the absorption of X-rays by one O's 1s electron, in the dipole approximation, as the mean of three polarisations. The cell is made self-consistent, without spin, with a whole 1s electron or half of one taken from that O and from the cell, in the meta-GGA r²SCAN or LAK. With that density held, the empty levels are found at four special k-points. A line's energy is its level, plus the cost in total energy of the whole hole in the same functional, plus one constant for each method, which puts crystalline ZnO's highest peak at 537.6 eV, the median of seven published spectra, which span 1.1 eV. Lines are Gaussians, 1 eV wide at half height, and there are no vibrations or excitations of a second electron. Everything is for 528 to 548 eV. The edge is where the cross-section first reaches 0.25 Mb, the mean energy is weighted by it, and a peak is a maximum that stands out by 3% of the highest. An initial-state shift is the depth of r²SCAN's 1s level with no hole, less the mean in the perfect cell. The O were drawn at random. In, Ga and Zn count as bonded to O within 2.65, 2.35 and 2.5 Å, and to H within 2.45, 2.2 and 2.25, and H to O within 1.3.", "film's_making": "The film is modelled by 8 cubic, periodic and stoichiometric cells of 162 atoms, with no surface and no hydrogen of their own. A learned potential cooled each from a melt, at 10 K/ps from 1,900 to 700 K, at no pressure. r²SCAN relaxed the cells to zero pressure, though a cube keeps a shear stress of about 1 GPa, and aged them: it put a vacancy (neutral, and +2) or a proton at each O, or a hydride beside each metal atom, relaxed, undid that and relaxed again, and kept any form that was over 0.04 eV lower with no O–O or metal–metal bond. A wider search can still find lower ones. A sputtered or ALD film isn't made so, and its structure may differ.", "known_errors": "At three sites in r²SCAN with a whole hole, a 3×3×3 mesh in place of the four k-points changed the cross-section by 1% on average, and moved the edge and peaks by at most 0.1 eV, though a faint peak can come or go. No larger cell was tried, and no second code has repeated a spectrum.", "lab_check": "Six measured peaks of crystalline β-Ga₂O₃, In₂O₃ and Mg(OH)₂ were compared with our nearest ones. On the scale that we had fixed beforehand, from the highest peaks of ZnO and MgO, r²SCAN's with a whole hole were 1.0 eV off on average, or 30% of the peaks' spacing, which misses our bar of 15%. That matched different peaks of MgO, so after seeing the spectra we set the scale here on ZnO alone. On it the miss is 0.5 eV (15%) with a whole hole in either functional, which is no fresh test. Half a hole does as well on the oxides, but gives no separate first peak in the hydroxide. The heights weren't checked, and we found no measured spectrum of a film like these or of a defect.", "series": "O K edges: perfect cells of amorphous Ga–Zn oxide (Ga:Zn = 1:1)", "cell": {"name": "cell 2", "atoms": "Ga36 Zn36 O90", "side_Å": 12.53, "film's_density_g/cm³": 5.17}, "atoms": [{"O": "atom 130", "neighbours_(and_how_many_O_each_metal_has)": "Ga at 1.81 Å (4 O), Ga at 1.93 Å (5 O), Zn at 1.94 Å (4 O)", "initial-state_shift_in_r²SCAN_eV": -0.39, "cross-section_in_Mb_at_every_0.5_eV_from_528_eV": {"r²SCAN, whole hole": "0.00 0.00 0.00 0.00 0.00 0.00 0.02 0.07 0.17 0.32 0.51 0.70 0.91 1.03 0.95 0.82 0.76 0.75 0.79 0.85 0.80 0.71 0.72 0.69 0.64 0.65 0.63 0.55 0.49 0.46 0.41 0.38 0.38 0.38 0.36 0.34 0.34 0.33 0.33 0.33 0.32"}, "peaks_in_eV_(and_Mb)": {"r²SCAN, whole hole": "534.5 (1.03), 537.5 (0.85)", "r²SCAN, half a hole": "534.8 (0.99), 537.4 (0.98), 539.0 (0.91)", "LAK, whole hole": "534.5 (1.04), 537.4 (0.84)"}, "edge_eV": {"r²SCAN, whole hole": 532.3, "r²SCAN, half a hole": 532.42, "LAK, whole hole": 532.25}, "mean_energy_eV": {"r²SCAN, whole hole": 538.8, "r²SCAN, half a hole": 539.22, "LAK, whole hole": 538.76}}, {"O": "atom 141", "neighbours_(and_how_many_O_each_metal_has)": "Ga at 1.80 Å (4 O), Zn at 1.94 Å (5 O), Zn at 1.96 Å (4 O)", "initial-state_shift_in_r²SCAN_eV": -0.35, "cross-section_in_Mb_at_every_0.5_eV_from_528_eV": {"r²SCAN, whole hole": "0.00 0.00 0.00 0.00 0.00 0.00 0.02 0.07 0.20 0.43 0.64 0.82 0.89 0.88 0.89 0.88 0.84 0.79 0.74 0.71 0.67 0.61 0.62 0.66 0.68 0.58 0.52 0.49 0.51 0.55 0.52 0.46 0.43 0.40 0.35 0.33 0.35 0.35 0.33 0.30 0.31"}, "peaks_in_eV_(and_Mb)": {"r²SCAN, whole hole": "534.0 (0.89), 539.8 (0.68), 542.5 (0.55)", "r²SCAN, half a hole": "536.0 (0.96), 539.5 (0.85), 542.2 (0.69)", "LAK, whole hole": "534.0 (0.87), 539.8 (0.66), 542.5 (0.53)"}, "edge_eV": {"r²SCAN, whole hole": 532.12, "r²SCAN, half a hole": 532.04, "LAK, whole hole": 532.02}, "mean_energy_eV": {"r²SCAN, whole hole": 538.77, "r²SCAN, half a hole": 539.12, "LAK, whole hole": 538.7}}, {"O": "atom 106", "neighbours_(and_how_many_O_each_metal_has)": "Ga at 1.85 Å (4 O), Ga at 1.94 Å (5 O), Ga at 2.01 Å (5 O)", "initial-state_shift_in_r²SCAN_eV": -0.06, "cross-section_in_Mb_at_every_0.5_eV_from_528_eV": {"r²SCAN, whole hole": "0.00 0.00 0.00 0.00 0.00 0.00 0.01 0.03 0.10 0.27 0.59 1.02 1.28 1.14 0.88 0.74 0.71 0.74 0.78 0.73 0.63 0.55 0.52 0.59 0.66 0.63 0.63 0.68 0.62 0.52 0.45 0.41 0.37 0.33 0.32 0.33 0.35 0.37 0.40 0.43 0.41"}, "peaks_in_eV_(and_Mb)": {"r²SCAN, whole hole": "534.0 (1.29), 537.0 (0.78), 540.1 (0.66), 541.5 (0.68)", "r²SCAN, half a hole": "534.3 (1.09), 537.0 (0.99), 541.5 (0.84)", "LAK, whole hole": "534.0 (1.23), 536.9 (0.76), 540.1 (0.64), 541.5 (0.64)"}, "edge_eV": {"r²SCAN, whole hole": 532.47, "r²SCAN, half a hole": 532.51, "LAK, whole hole": 532.42}, "mean_energy_eV": {"r²SCAN, whole hole": 538.84, "r²SCAN, half a hole": 539.18, "LAK, whole hole": 538.82}}, {"O": "atom 105", "neighbours_(and_how_many_O_each_metal_has)": "Ga at 1.93 Å (5 O), Zn at 2.00 Å (5 O), Zn at 2.01 Å (4 O), Zn at 2.06 Å (4 O)", "initial-state_shift_in_r²SCAN_eV": -0.11, "cross-section_in_Mb_at_every_0.5_eV_from_528_eV": {"r²SCAN, whole hole": "0.00 0.00 0.00 0.00 0.00 0.00 0.01 0.03 0.11 0.28 0.56 0.83 0.95 0.97 0.91 0.86 0.97 1.03 1.05 0.98 0.82 0.70 0.59 0.51 0.45 0.40 0.43 0.46 0.47 0.47 0.46 0.50 0.48 0.41 0.38 0.40 0.42 0.41 0.41 0.42 0.41"}, "peaks_in_eV_(and_Mb)": {"r²SCAN, whole hole": "534.5 (0.97), 537.0 (1.05), 543.7 (0.51)", "r²SCAN, half a hole": "537.2 (1.29), 543.4 (0.63)", "LAK, whole hole": "534.5 (0.91), 536.9 (1.01), 543.7 (0.50)"}, "edge_eV": {"r²SCAN, whole hole": 532.42, "r²SCAN, half a hole": 532.3, "LAK, whole hole": 532.32}, "mean_energy_eV": {"r²SCAN, whole hole": 538.9, "r²SCAN, half a hole": 539.21, "LAK, whole hole": 538.86}}, {"O": "atom 123", "neighbours_(and_how_many_O_each_metal_has)": "Ga at 1.87 Å (4 O), Ga at 1.90 Å (5 O), Zn at 1.96 Å (4 O)", "initial-state_shift_in_r²SCAN_eV": -0.48, "cross-section_in_Mb_at_every_0.5_eV_from_528_eV": {"r²SCAN, whole hole": "0.00 0.00 0.00 0.00 0.00 0.00 0.02 0.06 0.16 0.35 0.60 0.87 1.05 1.09 1.01 0.82 0.66 0.60 0.57 0.55 0.55 0.49 0.44 0.44 0.46 0.51 0.67 0.88 0.92 0.73 0.53 0.51 0.55 0.54 0.49 0.48 0.48 0.43 0.37 0.37 0.43"}, "peaks_in_eV_(and_Mb)": {"r²SCAN, whole hole": "534.4 (1.09), 541.8 (0.94), 544.1 (0.56)", "r²SCAN, half a hole": "534.7 (1.17), 541.9 (1.10), 543.9 (0.73)", "LAK, whole hole": "534.4 (1.04), 541.9 (0.88), 544.1 (0.54)"}, "edge_eV": {"r²SCAN, whole hole": 532.26, "r²SCAN, half a hole": 532.22, "LAK, whole hole": 532.17}, "mean_energy_eV": {"r²SCAN, whole hole": 539.29, "r²SCAN, half a hole": 539.6, "LAK, whole hole": 539.24}}, {"O": "atom 73", "neighbours_(and_how_many_O_each_metal_has)": "Zn at 1.96 Å (4 O), Zn at 1.98 Å (4 O), Zn at 2.02 Å (4 O), Zn at 2.09 Å (5 O)", "initial-state_shift_in_r²SCAN_eV": -0.32, "cross-section_in_Mb_at_every_0.5_eV_from_528_eV": {"r²SCAN, whole hole": "0.00 0.00 0.00 0.00 0.00 0.01 0.03 0.08 0.19 0.37 0.59 0.87 0.98 0.91 0.82 0.80 0.80 0.88 1.02 1.15 1.16 0.98 0.70 0.55 0.54 0.53 0.46 0.39 0.35 0.30 0.27 0.24 0.24 0.26 0.29 0.31 0.32 0.34 0.35 0.33 0.34"}, "peaks_in_eV_(and_Mb)": {"r²SCAN, whole hole": "534.0 (0.98), 537.8 (1.18)", "r²SCAN, half a hole": "534.1 (0.88), 537.9 (1.54)", "LAK, whole hole": "533.8 (0.94), 537.7 (1.12)"}, "edge_eV": {"r²SCAN, whole hole": 532.18, "r²SCAN, half a hole": 532.05, "LAK, whole hole": 532.13}, "mean_energy_eV": {"r²SCAN, whole hole": 538.36, "r²SCAN, half a hole": 538.66, "LAK, whole hole": 538.3}}, {"O": "atom 117", "neighbours_(and_how_many_O_each_metal_has)": "Ga at 1.84 Å (4 O), Ga at 1.86 Å (4 O), Zn at 2.02 Å (4 O)", "initial-state_shift_in_r²SCAN_eV": 0.13, "cross-section_in_Mb_at_every_0.5_eV_from_528_eV": {"r²SCAN, whole hole": "0.00 0.00 0.00 0.00 0.00 0.00 0.00 0.02 0.07 0.18 0.42 0.73 0.95 1.06 1.09 1.01 0.98 1.06 1.01 0.86 0.77 0.79 0.75 0.62 0.53 0.51 0.49 0.45 0.39 0.34 0.31 0.29 0.30 0.29 0.30 0.33 0.36 0.34 0.30 0.30 0.31"}, "peaks_in_eV_(and_Mb)": {"r²SCAN, whole hole": "534.9 (1.09), 536.6 (1.06), 546.0 (0.36)", "r²SCAN, half a hole": "536.6 (1.27), 538.6 (1.12), 545.6 (0.42)", "LAK, whole hole": "534.9 (1.10), 536.6 (1.03), 546.0 (0.35)"}, "edge_eV": {"r²SCAN, whole hole": 532.68, "r²SCAN, half a hole": 532.74, "LAK, whole hole": 532.65}, "mean_energy_eV": {"r²SCAN, whole hole": 538.52, "r²SCAN, half a hole": 538.95, "LAK, whole hole": 538.48}}, {"O": "atom 147", "neighbours_(and_how_many_O_each_metal_has)": "Ga at 1.80 Å (4 O), Zn at 1.88 Å (4 O), Zn at 2.03 Å (4 O)", "initial-state_shift_in_r²SCAN_eV": -0.28, "cross-section_in_Mb_at_every_0.5_eV_from_528_eV": {"r²SCAN, whole hole": "0.00 0.00 0.00 0.00 0.00 0.00 0.03 0.09 0.21 0.45 0.71 0.81 0.81 0.77 0.76 0.78 0.78 0.89 1.13 1.12 0.86 0.73 0.64 0.54 0.46 0.44 0.46 0.46 0.41 0.36 0.37 0.39 0.41 0.42 0.42 0.40 0.37 0.33 0.31 0.32 0.33"}, "peaks_in_eV_(and_Mb)": {"r²SCAN, whole hole": "533.7 (0.82), 537.2 (1.18), 544.8 (0.42)", "r²SCAN, half a hole": "537.3 (1.32), 541.1 (0.68), 544.6 (0.51)", "LAK, whole hole": "533.6 (0.81), 537.2 (1.13), 544.9 (0.41)"}, "edge_eV": {"r²SCAN, whole hole": 532.09, "r²SCAN, half a hole": 532.01, "LAK, whole hole": 532.03}, "mean_energy_eV": {"r²SCAN, whole hole": 538.64, "r²SCAN, half a hole": 539.01, "LAK, whole hole": 538.57}}], "mean_spectrum_of_those_atoms": {"cross-section_in_Mb_at_every_0.5_eV_from_528_eV": {"r²SCAN, whole hole": "0.00 0.00 0.00 0.00 0.00 0.00 0.02 0.06 0.15 0.33 0.58 0.83 0.98 0.98 0.91 0.84 0.81 0.84 0.89 0.87 0.78 0.70 0.62 0.57 0.55 0.53 0.53 0.54 0.52 0.47 0.41 0.40 0.39 0.38 0.36 0.36 0.37 0.36 0.35 0.35 0.36", "r²SCAN, half a hole": "0.00 0.00 0.00 0.00 0.00 0.01 0.04 0.09 0.18 0.32 0.49 0.67 0.83 0.92 0.93 0.88 0.89 0.96 1.04 1.05 0.99 0.90 0.81 0.74 0.69 0.68 0.68 0.69 0.67 0.59 0.53 0.51 0.49 0.46 0.45 0.45 0.43 0.41 0.40 0.40 0.41", "LAK, whole hole": "0.00 0.00 0.00 0.00 0.00 0.00 0.02 0.07 0.17 0.36 0.60 0.83 0.95 0.95 0.89 0.81 0.79 0.82 0.86 0.83 0.75 0.66 0.59 0.55 0.53 0.51 0.51 0.52 0.50 0.45 0.41 0.39 0.39 0.37 0.35 0.36 0.36 0.35 0.34 0.34 0.35"}, "peaks_in_eV_(and_Mb)": {"r²SCAN, whole hole": "534.2 (0.99), 537.1 (0.89)", "r²SCAN, half a hole": "534.7 (0.94), 537.2 (1.06)", "LAK, whole hole": "534.2 (0.96), 537.1 (0.86)"}, "edge_eV": {"r²SCAN, whole hole": 532.3, "r²SCAN, half a hole": 532.27, "LAK, whole hole": 532.23}, "mean_energy_eV": {"r²SCAN, whole hole": 538.77, "r²SCAN, half a hole": 539.12, "LAK, whole hole": 538.72}}, "run_times": ["r²SCAN ground state, with core levels and field gradients, in VASP (162 atoms): 400 s on 16 vCPUs (Intel Xeon).", "r²SCAN single point with a core hole, and its absorption at that density, in VASP, 8 runs (162 atoms): 1,155 to 2,734 s each on 16 vCPUs (AMD EPYC, Intel Xeon).", "r²SCAN single point with half a core hole, and its absorption at that density, in VASP, 8 runs (162 atoms): 1,404 to 2,588 s each on 16 vCPUs (AMD EPYC, Intel Xeon).", "LAK single point with a core hole, and its absorption at that density, in VASP, 8 runs (162 atoms): 1,193 to 4,542 s each on 16 vCPUs (AMD EPYC, Intel Xeon).", "LAK ground state, with core levels and field gradients, in VASP (162 atoms): 536 s on 16 vCPUs (Intel Xeon)."]}